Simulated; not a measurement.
{"formula": "La2CoCu", "space_group": "P4/mmm", "property": "orbital make-up of the electronic states", "method": {"name": "r²SCAN, with Löwdin's projections of the states", "program": "our DFT code", "known_error": "In our tests on 61 crystals, our DFT code and VASP agreed within 0.05 eV on a centre and 1 point on a share nine times in ten, but another choice of orbitals often changes a share by 10 to 60% of itself, and typically moves a centre by 0.1 eV, or by 0.3 for an early metal's d and 0.7 for a metal's p."}, "notes": ["Our DFT code projects the states on free atoms' orbitals, made orthogonal by Löwdin's method, and our own script averages over energy, so counts and shares are approximate.", "A shell's centre is the mean energy of the middle 80% of its filled states, over all its element's atoms, and its marks are the means around their 10% and 90% points. Its count includes its share of the bonds, so a formally empty shell has one too.", "Energies are from the Fermi level, and states are counted down to −12 eV, or −17 for La 5d. A shell may have gaps between its marks, so its centre is a mean and needn't be a level. Weight in a distant band can pull a mark far out, and the centre too.", "Densities of states are of both spins, and are converged to about 5%, except beside narrow peaks and in dips. Those at the Fermi level are averaged over about 0.1 eV, so beside a steep edge they take in its tail.", "The rest of the states lies in shells that aren't named, such as most elements' outer s, or in no orbital, as between the atoms. Most metals' empty p shells aren't projected on, so their neighbours' counts and shares take in part of that weight.", "The d shell of La is wide enough to take in part of the neighbours' states, so its weight in the filled states and at the Fermi level can be too high.", "The f shell of La is empty in the free atom, so its count is mixed in from other states, and its weight in the filled states and at the Fermi level depends much on the projection.", "The remaining notes are on the crystal's structure and ground state.", "r²SCAN puts the magnetic metals Cr, Fe and Co too low in energy beside many of their compounds, so one that has been made can seem unstable, most of all where that element is among its competing phases.", "r²SCAN can give a metal moments that are too large, or that the real one lacks, and can choose the wrong order."], "values": {"filled_shells": {"La 5d": {"electrons_per_atom": 2.4, "centre_eV": -1.96, "lower_mark_eV": -3.7, "upper_mark_eV": -0.4}, "La 4f": {"electrons_per_atom": 0.2, "centre_eV": -1.4, "lower_mark_eV": -3.2, "upper_mark_eV": -0.2}, "Co 3d": {"electrons_per_atom": 7.8, "centre_eV": -1.98, "lower_mark_eV": -3.1, "upper_mark_eV": -1.1}, "Cu 3d": {"electrons_per_atom": 9.7, "centre_eV": -3.08, "lower_mark_eV": -3.4, "upper_mark_eV": -2.6}}, "states_at_the_fermi_level_per_eV_per_atom": 0.79, "mean_states_per_eV_per_atom_in_ranges_from_the_fermi_level": {"−1.5 to 0 eV": 1.01, "−0.3 to 0 eV": 0.63, "0 to 0.3 eV": 0.91, "0 to 1.5 eV": 0.98}, "shares_at_the_fermi_level_percent": {"La 5d": 55, "Co 3d": 11, "La 4f": 7, "Cu 3d": 4, "the rest": 23}, "states_at_the_fermi_level_per_eV_per_atom_of_its_element": {"La 5d": 0.86, "La 4f": 0.12, "Co 3d": 0.35, "Cu 3d": 0.12}}, "structure": {"cell": {"a": 3.589, "c": 7.311}, "sites": [["La", "2g", 0, 0, 0.2417], ["Co", "1c", 0.5, 0.5, 0], ["Cu", "1d", 0.5, 0.5, 0.5]], "relaxed_in": "r²SCAN", "starting_structure": "a guess, made by putting other elements into a known structure and scaling its cell"}, "ground_state": {"method": "r²SCAN", "program": "our DFT code", "energy_above_hull_meV_per_atom": 84, "magnetic_order": "antiferromagnetic"}, "notes_on_the_results": {"notes": ["Within 1.5 eV of the Fermi level the density of states, per eV and atom and averaged over about 0.1 eV, is highest (2.12) at −1.35 eV. It stays above half of that from −1.58 to −1.02 eV, which reaches beyond those 1.5 eV. Within 1.5 eV of the Fermi level it is lowest (0.51) at −0.55 eV."]}, "run_times": {"this_property": ["Our DFT code, r²SCAN single point with density of states (8 atoms, 300 k-points, 1,620-point k-mesh for the density of states, spin-polarised): 15 s on 16 vCPUs (AMD EPYC)."]}}